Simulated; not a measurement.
{"formula": "MgNiRhZn", "space_group": "F-43m", "property": "orbital make-up of the electronic states", "method": {"name": "r²SCAN, with Löwdin's projections of the states", "program": "our DFT code", "known_error": "In our tests on 61 crystals, our DFT code and VASP agreed within 0.05 eV on a centre and 1 point on a share nine times in ten, but another choice of orbitals often changes a share by 10 to 60% of itself, and typically moves a centre by 0.1 eV, or by 0.3 for an early metal's d and 0.7 for a metal's p."}, "notes": ["Our DFT code projects the states on free atoms' orbitals, made orthogonal by Löwdin's method, and our own script averages over energy, so counts and shares are approximate.", "A shell's centre is the mean energy of the middle 80% of its filled states, over all its element's atoms, and its marks are the means around their 10% and 90% points. Its count includes its share of the bonds, so a formally empty shell has one too.", "In our tests against measurement (in arXiv:1505.05245 and arXiv:2007.11150), r²SCAN put the d states of Zn and Cd 1.6 to 3.2 eV too high.", "Energies are from the Fermi level, and states are counted down to −12 eV, or −17 for Zn 3d. A shell may have gaps between its marks, so its centre is a mean and needn't be a level. Weight in a distant band can pull a mark far out, and the centre too.", "Densities of states are of both spins, and are converged to about 5%, except beside narrow peaks and in dips. Those at the Fermi level are averaged over about 0.1 eV, so beside a steep edge they take in its tail.", "The rest of the states lies in shells that aren't named, such as most elements' outer s, or in no orbital, as between the atoms. Most metals' empty p shells aren't projected on, so their neighbours' counts and shares take in part of that weight."], "structure": {"cell": {"a": 5.954}, "sites": [["Mg", "4a", 0, 0, 0], ["Ni", "4c", 0.25, 0.25, 0.25], ["Rh", "4d", 0.75, 0.75, 0.75], ["Zn", "4b", 0.5, 0.5, 0.5]], "relaxed_in": "r²SCAN", "starting_structure": "a calculated one from the Open Quantum Materials Database"}, "values": {"filled_shells": {"Ni 3d": {"electrons_per_atom": 9.1, "centre_eV": -1.3, "lower_mark_eV": -2.7, "upper_mark_eV": -0.6}, "Rh 4d": {"electrons_per_atom": 8.9, "centre_eV": -2.12, "lower_mark_eV": -4.1, "upper_mark_eV": -0.7}, "Zn 3d": {"electrons_per_atom": 10.0, "centre_eV": -6.84, "lower_mark_eV": -7.0, "upper_mark_eV": -6.4}}, "states_at_the_fermi_level_per_eV_per_atom": 0.41, "mean_states_per_eV_per_atom_in_ranges_from_the_fermi_level": {"−1.5 to 0 eV": 1.64, "−0.3 to 0 eV": 0.49, "0 to 0.3 eV": 0.25, "0 to 1.5 eV": 0.31}, "shares_at_the_fermi_level_percent": {"Ni 3d": 41, "Rh 4d": 34, "Zn 3d": 1, "the rest": 24}, "states_at_the_fermi_level_per_eV_per_atom_of_its_element": {"Ni 3d": 0.67, "Rh 4d": 0.55, "Zn 3d": 0.012}}, "ground_state": {"method": "r²SCAN", "program": "our DFT code", "energy_above_hull_meV_per_atom": 16, "magnetic_order": "none"}, "notes_on_the_results": {"notes": ["Within 1.5 eV of the Fermi level the density of states, per eV and atom and averaged over about 0.1 eV, is highest (2.83) at −0.95 eV. It stays above half of that from −1.63 to −0.58 eV, which reaches beyond those 1.5 eV. Within 1.5 eV of the Fermi level it is lowest (0.15) at +0.45 eV."]}, "run_times": {"this_property": ["Our DFT code, r²SCAN single point with density of states (4 atoms, 10×10×10 k-mesh, 19×19×19 k-mesh for the density of states): 17 s on 4 vCPUs (AMD EPYC)."]}}